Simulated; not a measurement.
{"formula": "C16H6CoN10", "space_group": "P2_1/c", "property": "effective masses", "method": {"name": "r²SCAN+rVV10 without spin–orbit coupling or phonons, as the bare bands' conductivity masses, averaged over each edge's carriers at 300 K", "program": "The DFT code and BoltzTraP2 26.3.1"}, "notes": ["The layers lie in the bc plane.", "A carrier's mass is the harmonic mean over directions.", "The distance to the next band is the least at one k-point, among the states within 0.1 eV of the edge.", "The moments are held in their order, which a real crystal may have lost at 300 K. Another order, even of nearly the same energy, can halve or double a heavy mass.", "Values are capped at 50 mₑ. A heavier mass is only rough, and the interpolation's noise can make it far too light.", "Coordinates of k are in the reciprocal axes of the conventional cell.", "The remaining notes are on the crystal's structure and ground state.", "Without a U, the gap in r²SCAN+rVV10 of a compound with moments on an open d shell can be several times too narrow.", "r²SCAN+rVV10 can choose the wrong magnetic order, or give one to a crystal that really has none."], "caution": "Some of these results are doubtful; see the notes after them.", "structure": {"cell": {"a": 7.39, "b": 11.33, "c": 10.795, "beta": 115.68}, "sites": [["Co", "2a", 0, 0, 0], ["C", "4e", 0.0431, 0.2356, 0.4142], ["C", "4e", 0.0889, 0.1191, 0.4008], ["C", "4e", 0.1071, 0.0311, 0.512], ["C", "4e", 0.1324, 0.0852, 0.2939], ["C", "4e", 0.1888, 0.0899, 0.6464], ["C", "4e", 0.2454, 0.5637, 1.0186], ["C", "4e", 0.347, 0.6065, 0.4289], ["C", "4e", 0.4673, 0.6656, 0.3731], ["N", "4e", 0.0077, 0.1673, 0.9307], ["N", "4e", 0.1658, 0.0552, 0.2025], ["N", "4e", 0.2553, 0.1409, 0.749], ["N", "4e", 0.2505, 0.5582, 0.4727], ["N", "4e", 0.3552, 0.637, 1.0217], ["H", "4e", 0.3772, 0.7312, 0.2973], ["H", "4e", 0.4096, 0.2102, 0.0433], ["H", "4e", 0.4711, 0.1021, 0.1744]], "relaxed_in": "r²SCAN+rVV10", "starting_structure": "a measured one from the Crystallography Open Database"}, "values": {"electron_mass_mₑ": 23, "electron_masses_by_direction_mₑ": {"at 7° from c": 9.8, "at 7° from the normal to the bc plane": 46, "along b": "over 50"}, "electron_mass_within_layers_mₑ": 19, "electron_density_of_states_mass_mₑ": 9.7, "effective_density_of_conduction_states_at_300_K_per_cm3": 7.5e+20, "conduction_bottom_at": "zone-boundary point k = (0, 0, 0.5)", "distance_to_the_next_conduction_band_of_its_spin_eV": 1.33, "hole_mass_mₑ": 2.4, "hole_masses_by_direction_mₑ": {"along b": 1.4, "along c": 1.9, "normal to the bc plane": "over 50"}, "hole_mass_within_layers_mₑ": 1.6, "hole_density_of_states_mass_mₑ": 4.0, "effective_density_of_valence_states_at_300_K_per_cm3": 2e+20, "valence_top_at": "Γ", "distance_to_the_next_valence_band_of_its_spin_eV": 0.24}, "ground_state": {"method": "r²SCAN+rVV10", "program": "dft", "energy_above_hull_meV_per_atom": 440, "magnetic_order": "antiferromagnetic"}, "notes_on_the_results": {"notes": ["Electrons, whose edge lies at the zone-boundary point k = (0, 0, 0.5): 9.83 mₑ at 7° from c, 45.5 at 7° from the normal to the bc plane and 170 along b, with a harmonic mean of 23.1. Within the layers the mass runs from 9.94 mₑ along c to 170 along b, with a harmonic mean of 18.8, or 16.6 with the heavier counted as 50. Their density-of-states mass, with all bands and valleys, is 9.67 mₑ. At the edge's own wavevector, the next band of its spin lies 1.39 eV higher. Among the states within 0.1 eV of the edge, that vertical distance falls to about 1.33 eV.", "Holes, whose edge lies at Γ: 1.36 mₑ along b, 1.88 along c and 400 normal to the bc plane, with a harmonic mean of 2.36. Within the layers the mass runs from 1.36 mₑ along b to 1.88 along c, with a harmonic mean of 1.58. Their density-of-states mass, with all bands and valleys, is 4.02 mₑ. At the edge's own wavevector, the next band of its spin lies 0.39 eV lower. Among the states within 0.1 eV of the edge, that vertical distance falls to about 0.24 eV.", "The gap of these bands, 1.33 eV, is well under HSE06's, 3.44, but HSE06 can overstate the gaps of such compounds, so either may be the nearer.", "The remaining notes are on the crystal's structure and ground state.", "Its volume ends 12% smaller than in the measured structure from which it began. The calculation leaves out thermal and zero-point expansion."], "on_the_method": {"known_error": "We have no test on magnets or on bands as narrow as its electrons', whose masses depend strongly on the functional, and whose real carriers often hop as small polarons."}}, "run_times": {"this_property": ["r²SCAN+rVV10 single point with band energies, 5 runs (66 atoms, 48 k-points, spin-polarised): from 96 s (bands at 37 k-points) to 4.5 min (bands at 320 k-points) on 16 vCPUs (AMD EPYC), summing to 17 min.", "BoltzTraP2, band interpolation and Boltzmann transport (66 atoms, 8 bands, 559 irreducible k-points): 6 s on 4 vCPUs (AMD EPYC).", "Together these used 4.6 vCPU-hours."]}}